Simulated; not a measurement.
{"formula": "RbEuP4O12", "space_group": "P2_1/c", "property": "magnetic ground state among collinear orders", "method": {"name": "r²SCAN", "program": "dft", "known_error": "On compounds whose moments are Eu's in our tests, it told rightly whether a magnet has a net moment or is an antiferromagnet in 40 of 65, gave a net moment to 25 of the 51 antiferromagnets, and gave moments to all 6 that have no magnetic order. Its competing phases and elements may have used any of our builds. Put on one zero, their energies agreed within 0.13 meV per atom in nine of ten, but about one magnetic run in fifty ended in another state."}, "notes": ["The moments are spins alone, and a site's is that within a sphere whose radius is about 0.4 of its atom's shortest bond.", "r²SCAN puts Eu's filled 4f levels too high, which narrows the gap of a compound of divalent Eu or closes it, and its volume can be 5% too small. It also binds trivalent Eu too weakly, by about 0.6 eV for each Eu atom beyond its usual error, in our test against measurement.", "Beside the open 4f shell of trivalent Ce, Eu or Yb, the gap in r²SCAN usually opens at the 4f levels, and was 4 to 8 times too narrow in our tests on five oxides."], "caution": "Some of these results are doubtful; see the notes after them.", "values": {"magnetic_order": "ferromagnetic", "kind_of_order_is_decided_in_this_method": false, "net_moment_μB_per_formula_unit": 6.0, "magnetisation_T": 0.28, "site_moments_μB": {"Eu": 5.93}, "list_of_orders": [{"order": "parallel spins", "energy_meV_per_magnetic_atom": 0}, {"order": "spins opposed in none of the Eu–Eu pairs at 5.74 Å, none at 6.37 Å, none at 6.44 Å and all at 7.34 Å", "energy_meV_per_magnetic_atom": 0.1}, {"order": "spins opposed in none of the Eu–Eu pairs at 5.74 Å, all at 6.37 Å, half at 6.44 Å and half at 7.34 Å", "energy_meV_per_magnetic_atom": 0.3}, {"order": "spins opposed in half of the Eu–Eu pairs at 5.74 Å, half at 6.37 Å, half at 6.44 Å and half at 7.34 Å", "energy_meV_per_magnetic_atom": 0.3}, {"order": "spins opposed in all of the Eu–Eu pairs at 5.74 Å, all at 6.37 Å, none at 6.44 Å and none at 7.34 Å", "energy_meV_per_magnetic_atom": 0.3}]}, "structure": {"cell": {"a": 10.435, "b": 8.991, "c": 12.853, "beta": 124.84}, "sites": [["Rb", "4e", 0.241, 0.0654, 0.044], ["Eu", "4e", 0.316, 0.7264, 0.8156], ["P", "4e", 0.0241, 0.0261, 0.275], ["P", "4e", 0.1983, 0.6054, 0.0212], ["P", "4e", 0.3212, 0.1726, 0.362], ["P", "4e", 0.3843, 0.0943, 0.7397], ["O", "4e", 0.0389, 0.546, 0.8963], ["O", "4e", 0.0676, 0.5838, 0.713], ["O", "4e", 0.1333, 0.5948, 0.3053], ["O", "4e", 0.1531, 0.1562, 0.3385], ["O", "4e", 0.1625, 0.7084, 0.0922], ["O", "4e", 0.2628, 0.0508, 0.5946], ["O", "4e", 0.2749, 0.2081, 0.7522], ["O", "4e", 0.3017, 0.6586, 0.9841], ["O", "4e", 0.3656, 0.0326, 0.3282], ["O", "4e", 0.422, 0.5373, 0.3229], ["O", "4e", 0.4248, 0.2427, 0.4886], ["O", "4e", 0.4837, 0.6788, 0.7455]], "relaxed_in": "r²SCAN", "starting_structure": "a calculated one from the Materials Project"}, "ground_state": {"method": "r²SCAN", "program": "dft", "energy_above_hull_meV_per_atom": 0}, "notes_on_the_results": {"notes": ["By their coarse meshes of k-points, the list's energies can be several meV off.", "The lowest orders that were compared lie within 1 meV per magnetic atom of each other, so in this method the crystal would order only below about 10 K, if at all, unless other pairs of spins couple more strongly.", "Its Eu has a moment of about 6 μB, which marks it as trivalent, or nearly so. The real trivalent ion has no moment in its ground state, since its orbital moment, which is left out here, cancels its spin. r²SCAN also puts its one empty majority-spin 4f level at or just above the Fermi level, which closes any real gap or makes it far too narrow.", "The magnetic order is undecided, since the lowest states are too close to rank with confidence. One of them has opposed spins and no net moment, and the values are for another.", "This is the lowest state found from 11 collinear starts. The list's distances and energies, per Eu, are from rougher runs with fewer k-points, on the structure relaxed from parallel spins. With the full k-points, and relaxed only where that promised a gain, the best other state lies 0.1 meV per Eu higher. In the rougher runs, an opposed order at +0.4 meV per Eu has a gap in r²SCAN that is 0.07 eV wider than parallel spins'. The list leaves out further states, from +0.3 up."]}}